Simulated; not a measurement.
{"series": "Responses to fields and strains: ZnO with n Ca on cation sites, in a cell of 48 formula units, stress-free", "what_changes": "the number n", "about": "These values are gathered from the members' own records, and the series may have further members that aren't given here. A pair of members is compared in the methods that have both. The methods disagree on it if two put it in opposite orders, each by more than any stated margin, and it's otherwise too close to tell if one is within that margin. Signs are counted likewise. A percentage is null where the mean size is within the margin. Agreement between methods doesn't show that they're right.", "quantities": [{"quantity": "the wurtzite phase's static permittivity along c", "methods_and_checks": ["DFT, for one domain at 0 K, from structures that the learned potential PET-MAD proposed. Each functional has its own relaxations. Against measurements, the static permittivity of stress-free cells in r²SCAN+rVV10 had errors of +12 to +18% (2 values) in ZnO and its alloys."], "members": [{"member": "n = 0 (Zn48O48)", "r²SCAN+rVV10": 9.52, "r²SCAN": 9.65, "PBEsol": 10.86, "LDA": 10.11, "HSE06": 9.04}, {"member": "n = 2 (Zn46Ca2O48)", "r²SCAN+rVV10": 9.52, "r²SCAN": 9.65, "PBEsol": 10.7, "LDA": 10.0, "HSE06": 9.1}, {"member": "n = 4 (Zn44Ca4O48)", "r²SCAN+rVV10": 9.66, "r²SCAN": 9.78, "PBEsol": 10.71, "LDA": 10.05, "HSE06": 9.26}, {"member": "n = 8 (Zn40Ca8O48)", "r²SCAN+rVV10": 9.85, "r²SCAN": 9.96, "PBEsol": 10.7, "LDA": 10.09, "HSE06": 9.47}, {"member": "n = 12 (Zn36Ca12O48)", "r²SCAN+rVV10": 10.34, "r²SCAN": 10.42, "PBEsol": 11.02, "LDA": 10.5, "HSE06": 9.86}, {"member": "n = 16 (Zn32Ca16O48)", "r²SCAN+rVV10": 10.86, "r²SCAN": 10.99, "PBEsol": 11.45, "LDA": 10.87, "HSE06": 10.41}, {"member": "n = 20 (Zn28Ca20O48)", "r²SCAN+rVV10": 12.71, "r²SCAN": 12.17, "PBEsol": 11.82, "LDA": 12.39, "HSE06": 10.6}, {"member": "n = 24 (Zn24Ca24O48)", "r²SCAN+rVV10": 13.68, "r²SCAN": 13.97, "PBEsol": 15.05, "LDA": 14.25, "HSE06": 12.96}], "agreement": {"margin": 0.05, "all methods": {"on_each_member's_sign": {"agree": 8, "disagree": 0}, "on_each_pair's_order": {"agree": 22, "disagree": 3, "too_close_to_tell": 3}}, "r²SCAN against r²SCAN+rVV10": {"on_each_member's_sign": {"agree": 8, "disagree": 0}, "on_each_pair's_order": {"agree": 27, "disagree": 0, "too_close_to_tell": 1}, "mean_difference": 0.0563, "mean_absolute_difference_as_percent_of_the_mean_size": 1.8, "mean_absolute_difference_in_changes_between_members_as_percent_of_their_mean_size": 12.5}, "PBEsol against r²SCAN+rVV10": {"on_each_member's_sign": {"agree": 8, "disagree": 0}, "on_each_pair's_order": {"agree": 22, "disagree": 2, "too_close_to_tell": 4}, "mean_difference": 0.771, "mean_absolute_difference_as_percent_of_the_mean_size": 9.2, "mean_absolute_difference_in_changes_between_members_as_percent_of_their_mean_size": 43.3}, "LDA against r²SCAN+rVV10": {"on_each_member's_sign": {"agree": 8, "disagree": 0}, "on_each_pair's_order": {"agree": 23, "disagree": 1, "too_close_to_tell": 4}, "mean_difference": 0.265, "mean_absolute_difference_as_percent_of_the_mean_size": 3.2, "mean_absolute_difference_in_changes_between_members_as_percent_of_their_mean_size": 20.9}, "HSE06 against r²SCAN+rVV10": {"on_each_member's_sign": {"agree": 8, "disagree": 0}, "on_each_pair's_order": {"agree": 27, "disagree": 0, "too_close_to_tell": 1}, "mean_difference": -0.68, "mean_absolute_difference_as_percent_of_the_mean_size": 6.3, "mean_absolute_difference_in_changes_between_members_as_percent_of_their_mean_size": 28.3}}}, {"quantity": "the wurtzite phase's e33, in C/m²", "methods_and_checks": ["DFT, for one domain at 0 K, from structures that the learned potential PET-MAD proposed. Each functional has its own relaxations. Against measurements, the constants e of stress-free cells in r²SCAN+rVV10 had errors of +9 to +43% (3 values) in ZnO and its alloys."], "members": [{"member": "n = 0 (Zn48O48)", "r²SCAN+rVV10": 1.33, "r²SCAN": 1.26, "PBEsol": 1.25, "LDA": 1.32, "HSE06": 1.16}, {"member": "n = 2 (Zn46Ca2O48)", "r²SCAN+rVV10": 1.39, "r²SCAN": 1.32, "PBEsol": 1.29, "LDA": 1.36, "HSE06": 1.22}, {"member": "n = 4 (Zn44Ca4O48)", "r²SCAN+rVV10": 1.5, "r²SCAN": 1.43, "PBEsol": 1.39, "LDA": 1.47, "HSE06": 1.31}, {"member": "n = 8 (Zn40Ca8O48)", "r²SCAN+rVV10": 1.65, "r²SCAN": 1.57, "PBEsol": 1.49, "LDA": 1.59, "HSE06": 1.43}, {"member": "n = 12 (Zn36Ca12O48)", "r²SCAN+rVV10": 1.83, "r²SCAN": 1.76, "PBEsol": 1.72, "LDA": 1.84, "HSE06": 1.61}, {"member": "n = 16 (Zn32Ca16O48)", "r²SCAN+rVV10": 1.89, "r²SCAN": 1.84, "PBEsol": 1.82, "LDA": 1.91, "HSE06": 1.75}, {"member": "n = 20 (Zn28Ca20O48)", "r²SCAN+rVV10": 2.35, "r²SCAN": 2.28, "PBEsol": 2.1, "LDA": 2.42, "HSE06": 1.98}, {"member": "n = 24 (Zn24Ca24O48)", "r²SCAN+rVV10": 2.35, "r²SCAN": 2.38, "PBEsol": 2.53, "LDA": 2.49, "HSE06": 2.41}], "agreement": {"margin": 0.015, "all methods": {"on_each_member's_sign": {"agree": 8, "disagree": 0}, "on_each_pair's_order": {"agree": 27, "disagree": 0, "too_close_to_tell": 1}}, "r²SCAN against r²SCAN+rVV10": {"on_each_member's_sign": {"agree": 8, "disagree": 0}, "on_each_pair's_order": {"agree": 27, "disagree": 0, "too_close_to_tell": 1}, "mean_difference": -0.0563, "mean_absolute_difference_as_percent_of_the_mean_size": 3.6, "mean_absolute_difference_in_changes_between_members_as_percent_of_their_mean_size": 6.5}, "PBEsol against r²SCAN+rVV10": {"on_each_member's_sign": {"agree": 8, "disagree": 0}, "on_each_pair's_order": {"agree": 27, "disagree": 0, "too_close_to_tell": 1}, "mean_difference": -0.0875, "mean_absolute_difference_as_percent_of_the_mean_size": 7.4, "mean_absolute_difference_in_changes_between_members_as_percent_of_their_mean_size": 26.8}, "LDA against r²SCAN+rVV10": {"on_each_member's_sign": {"agree": 8, "disagree": 0}, "on_each_pair's_order": {"agree": 27, "disagree": 0, "too_close_to_tell": 1}, "mean_difference": 0.0138, "mean_absolute_difference_as_percent_of_the_mean_size": 2.6, "mean_absolute_difference_in_changes_between_members_as_percent_of_their_mean_size": 15.6}, "HSE06 against r²SCAN+rVV10": {"on_each_member's_sign": {"agree": 8, "disagree": 0}, "on_each_pair's_order": {"agree": 27, "disagree": 0, "too_close_to_tell": 1}, "mean_difference": -0.177, "mean_absolute_difference_as_percent_of_the_mean_size": 10.8, "mean_absolute_difference_in_changes_between_members_as_percent_of_their_mean_size": 26.9}}}, {"quantity": "the wurtzite phase's d33 with its plane clamped, in pm/V", "methods_and_checks": ["DFT, for one domain at 0 K, from structures that the learned potential PET-MAD proposed. Each functional has its own relaxations. Against measurements, the constants d of stress-free cells in r²SCAN+rVV10 had errors of +71 to +122% (2 values) in ZnO and its alloys."], "members": [{"member": "n = 0 (Zn48O48)", "r²SCAN+rVV10": 5.95, "r²SCAN": 5.71, "PBEsol": 5.75, "LDA": 5.51, "HSE06": 5.3}, {"member": "n = 2 (Zn46Ca2O48)", "r²SCAN+rVV10": 6.79, "r²SCAN": 6.49, "PBEsol": 6.4, "LDA": 6.16, "HSE06": 5.96}, {"member": "n = 4 (Zn44Ca4O48)", "r²SCAN+rVV10": 8.12, "r²SCAN": 7.74, "PBEsol": 7.54, "LDA": 7.35, "HSE06": 7.02}, {"member": "n = 8 (Zn40Ca8O48)", "r²SCAN+rVV10": 10.65, "r²SCAN": 9.94, "PBEsol": 9.43, "LDA": 9.35, "HSE06": 8.82}, {"member": "n = 12 (Zn36Ca12O48)", "r²SCAN+rVV10": 13.42, "r²SCAN": 12.89, "PBEsol": 12.85, "LDA": 12.85, "HSE06": 11.5}, {"member": "n = 16 (Zn32Ca16O48)", "r²SCAN+rVV10": 15.6, "r²SCAN": 15.26, "PBEsol": 15.46, "LDA": 15.0, "HSE06": 14.47}, {"member": "n = 20 (Zn28Ca20O48)", "note": "Its own record lists a doubt. The wurtzite phase's softest strain has a modulus of 21 GPa in r²SCAN+rVV10, 19 GPa in r²SCAN, 18 GPa in PBEsol, 16 GPa in LDA and 24 GPa in HSE06, so the constants d that involve it are uncertain.", "r²SCAN+rVV10": 24.63, "r²SCAN": 24.78, "PBEsol": 22.91, "LDA": 25.52, "HSE06": 20.6}, {"member": "n = 24 (Zn24Ca24O48)", "note": "Its own record lists a doubt. The wurtzite phase's softest strain has a modulus of 16 GPa in r²SCAN+rVV10, 18 GPa in r²SCAN, 19 GPa in PBEsol, 18 GPa in LDA and 19 GPa in HSE06, so the constants d that involve it are uncertain.", "r²SCAN+rVV10": 24.14, "r²SCAN": 25.66, "PBEsol": 29.93, "LDA": 24.87, "HSE06": 29.56}], "agreement": {"margin": 0.05, "all methods": {"on_each_member's_sign": {"agree": 8, "disagree": 0}, "on_each_pair's_order": {"agree": 27, "disagree": 1}}, "r²SCAN against r²SCAN+rVV10": {"on_each_member's_sign": {"agree": 8, "disagree": 0}, "on_each_pair's_order": {"agree": 27, "disagree": 1}, "mean_difference": -0.104, "mean_absolute_difference_as_percent_of_the_mean_size": 3.8, "mean_absolute_difference_in_changes_between_members_as_percent_of_their_mean_size": 8.0}, "PBEsol against r²SCAN+rVV10": {"on_each_member's_sign": {"agree": 8, "disagree": 0}, "on_each_pair's_order": {"agree": 27, "disagree": 1}, "mean_difference": 0.121, "mean_absolute_difference_as_percent_of_the_mean_size": 9.7, "mean_absolute_difference_in_changes_between_members_as_percent_of_their_mean_size": 24.4}, "LDA against r²SCAN+rVV10": {"on_each_member's_sign": {"agree": 8, "disagree": 0}, "on_each_pair's_order": {"agree": 28, "disagree": 0}, "mean_difference": -0.336, "mean_absolute_difference_as_percent_of_the_mean_size": 5.4, "mean_absolute_difference_in_changes_between_members_as_percent_of_their_mean_size": 9.7}, "HSE06 against r²SCAN+rVV10": {"on_each_member's_sign": {"agree": 8, "disagree": 0}, "on_each_pair's_order": {"agree": 27, "disagree": 1}, "mean_difference": -0.759, "mean_absolute_difference_as_percent_of_the_mean_size": 15.5, "mean_absolute_difference_in_changes_between_members_as_percent_of_their_mean_size": 31.1}}}, {"quantity": "the wurtzite phase's thickness coupling kt², in %", "methods_and_checks": ["DFT, for one domain at 0 K, from structures that the learned potential PET-MAD proposed. Each functional has its own relaxations. This quantity wasn't checked against measurements in ZnO."], "members": [{"member": "n = 0 (Zn48O48)", "r²SCAN+rVV10": 8.6, "r²SCAN": 7.8, "PBEsol": 6.9, "LDA": 7.5, "HSE06": 7.1}, {"member": "n = 2 (Zn46Ca2O48)", "r²SCAN+rVV10": 10.1, "r²SCAN": 9.1, "PBEsol": 8.0, "LDA": 8.7, "HSE06": 8.3}, {"member": "n = 4 (Zn44Ca4O48)", "r²SCAN+rVV10": 12.5, "r²SCAN": 11.4, "PBEsol": 9.9, "LDA": 10.8, "HSE06": 10.1}, {"member": "n = 8 (Zn40Ca8O48)", "r²SCAN+rVV10": 16.8, "r²SCAN": 15.0, "PBEsol": 13.0, "LDA": 14.3, "HSE06": 13.1}, {"member": "n = 12 (Zn36Ca12O48)", "r²SCAN+rVV10": 21.1, "r²SCAN": 19.7, "PBEsol": 18.4, "LDA": 20.2, "HSE06": 17.5}, {"member": "n = 16 (Zn32Ca16O48)", "r²SCAN+rVV10": 23.5, "r²SCAN": 22.4, "PBEsol": 21.7, "LDA": 22.9, "HSE06": 21.6}, {"member": "n = 20 (Zn28Ca20O48)", "r²SCAN+rVV10": 33.9, "r²SCAN": 34.4, "PBEsol": 31.5, "LDA": 36.0, "HSE06": 30.3}, {"member": "n = 24 (Zn24Ca24O48)", "r²SCAN+rVV10": 31.9, "r²SCAN": 33.0, "PBEsol": 36.3, "LDA": 33.0, "HSE06": 38.3}], "agreement": {"margin": 0.15, "all methods": {"on_each_member's_sign": {"agree": 8, "disagree": 0}, "on_each_pair's_order": {"agree": 27, "disagree": 1}}, "r²SCAN against r²SCAN+rVV10": {"on_each_member's_sign": {"agree": 8, "disagree": 0}, "on_each_pair's_order": {"agree": 28, "disagree": 0}, "mean_difference": -0.7, "mean_absolute_difference_as_percent_of_the_mean_size": 5.6, "mean_absolute_difference_in_changes_between_members_as_percent_of_their_mean_size": 9.5}, "PBEsol against r²SCAN+rVV10": {"on_each_member's_sign": {"agree": 8, "disagree": 0}, "on_each_pair's_order": {"agree": 27, "disagree": 1}, "mean_difference": -1.59, "mean_absolute_difference_as_percent_of_the_mean_size": 13.6, "mean_absolute_difference_in_changes_between_members_as_percent_of_their_mean_size": 20.1}, "LDA against r²SCAN+rVV10": {"on_each_member's_sign": {"agree": 8, "disagree": 0}, "on_each_pair's_order": {"agree": 28, "disagree": 0}, "mean_difference": -0.625, "mean_absolute_difference_as_percent_of_the_mean_size": 7.2, "mean_absolute_difference_in_changes_between_members_as_percent_of_their_mean_size": 15.1}, "HSE06 against r²SCAN+rVV10": {"on_each_member's_sign": {"agree": 8, "disagree": 0}, "on_each_pair's_order": {"agree": 27, "disagree": 1}, "mean_difference": -1.51, "mean_absolute_difference_as_percent_of_the_mean_size": 15.7, "mean_absolute_difference_in_changes_between_members_as_percent_of_their_mean_size": 26.9}}}, {"quantity": "the wurtzite phase's C33, in GPa", "methods_and_checks": ["DFT, for one domain at 0 K, from structures that the learned potential PET-MAD proposed. Each functional has its own relaxations. Against measurements, the stiffness of stress-free cells in r²SCAN+rVV10 had errors of −19 to +14% (5 values) in ZnO and its alloys."], "members": [{"member": "n = 0 (Zn48O48)", "r²SCAN+rVV10": 223.0, "r²SCAN": 221.0, "PBEsol": 217.0, "LDA": 239.0, "HSE06": 219.0}, {"member": "n = 2 (Zn46Ca2O48)", "r²SCAN+rVV10": 205.0, "r²SCAN": 204.0, "PBEsol": 201.0, "LDA": 221.0, "HSE06": 204.0}, {"member": "n = 4 (Zn44Ca4O48)", "r²SCAN+rVV10": 185.0, "r²SCAN": 185.0, "PBEsol": 184.0, "LDA": 200.0, "HSE06": 187.0}, {"member": "n = 8 (Zn40Ca8O48)", "r²SCAN+rVV10": 155.0, "r²SCAN": 158.0, "PBEsol": 158.0, "LDA": 170.0, "HSE06": 162.0}, {"member": "n = 12 (Zn36Ca12O48)", "r²SCAN+rVV10": 136.0, "r²SCAN": 136.0, "PBEsol": 134.0, "LDA": 143.0, "HSE06": 140.0}, {"member": "n = 16 (Zn32Ca16O48)", "r²SCAN+rVV10": 121.0, "r²SCAN": 121.0, "PBEsol": 118.0, "LDA": 127.0, "HSE06": 121.0}, {"member": "n = 20 (Zn28Ca20O48)", "r²SCAN+rVV10": 95.0, "r²SCAN": 92.0, "PBEsol": 92.0, "LDA": 95.0, "HSE06": 96.0}, {"member": "n = 24 (Zn24Ca24O48)", "r²SCAN+rVV10": 97.0, "r²SCAN": 93.0, "PBEsol": 85.0, "LDA": 100.0, "HSE06": 81.0}], "agreement": {"margin": 1.5, "all methods": {"on_each_member's_sign": {"agree": 8, "disagree": 0}, "on_each_pair's_order": {"agree": 27, "disagree": 1}}, "r²SCAN against r²SCAN+rVV10": {"on_each_member's_sign": {"agree": 8, "disagree": 0}, "on_each_pair's_order": {"agree": 27, "disagree": 0, "too_close_to_tell": 1}, "mean_difference": -0.875, "mean_absolute_difference_as_percent_of_the_mean_size": 1.1, "mean_absolute_difference_in_changes_between_members_as_percent_of_their_mean_size": 4.3}, "PBEsol against r²SCAN+rVV10": {"on_each_member's_sign": {"agree": 8, "disagree": 0}, "on_each_pair's_order": {"agree": 27, "disagree": 1}, "mean_difference": -3.5, "mean_absolute_difference_as_percent_of_the_mean_size": 2.8, "mean_absolute_difference_in_changes_between_members_as_percent_of_their_mean_size": 8.3}, "LDA against r²SCAN+rVV10": {"on_each_member's_sign": {"agree": 8, "disagree": 0}, "on_each_pair's_order": {"agree": 28, "disagree": 0}, "mean_difference": 9.75, "mean_absolute_difference_as_percent_of_the_mean_size": 6.4, "mean_absolute_difference_in_changes_between_members_as_percent_of_their_mean_size": 12.9}, "HSE06 against r²SCAN+rVV10": {"on_each_member's_sign": {"agree": 8, "disagree": 0}, "on_each_pair's_order": {"agree": 27, "disagree": 1}, "mean_difference": -0.875, "mean_absolute_difference_as_percent_of_the_mean_size": 2.9, "mean_absolute_difference_in_changes_between_members_as_percent_of_their_mean_size": 12.8}}}]}